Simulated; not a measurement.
{"formula": "Y3BiO6", "space_group": "Cmc2_1", "property": "relaxed structure and formation energy", "method": {"name": "r²SCAN", "program": "dft", "known_error": "On oxides and halides in our tests, it missed measured formation enthalpies by 0.07 eV per atom and volumes by 1% on average. Its competing phases and elements may have used any of our builds. Put on one zero, their energies agreed within 0.13 meV per atom in nine of ten, but about one magnetic run in fifty ended in another state."}, "notes": ["A learned potential took the relaxation's first steps, and DFT finished it. No distortion of lower symmetry was looked for, except any that an order of spins or orbitals brings, so the crystal may be unstable against one.", "The values with spin–orbit coupling rest on a further run, with no atom moved. All the others leave it out. In our tests on four compounds of Pb, formation energies lay 0.12 eV per atom below measured enthalpies on average without the coupling, and 0.03 below with it.", "The hull is built from a list of measured and predicted phases of these elements, in the same method. Most of those were relaxed by a learned potential and then loosely by DFT, which in a few left the potential's cell as it was.", "In our tests the cohesive energies of 22 transition metals missed by 0.4 eV per atom on average, and a compound carries its elements' errors in proportion.", "Without spin–orbit coupling, which lowers free atoms of Tl, Pb, Bi and Po, the cohesive energy is too high.", "A label such as Y1 counts that element's sites, in the structure's order.", "The formation energy is relative to hcp Y (ferromagnetic in r²SCAN, unlike the real metal; the moments lower that metal by about 40 meV per Y atom), rhombohedral Bi and O₂ molecules.", "Our list of phases has no other structure of this formula, so none was compared.", "With spin–orbit coupling a gap in r²SCAN is usually too narrow, so it needn't be nearer the real one than the gap without."], "values": {"formation_energy_eV_per_atom": -3.139, "energy_above_hull_meV_per_atom": 96, "cohesive_energy_eV_per_atom": 6.31, "band_gap_eV": 2.14, "gap_is_direct": true, "least_direct_gap_eV": 2.14, "density_g_per_cm3": 6.57, "volume_Å3_per_atom": 14.45, "magnetic_order": "none", "formation_energy_with_spin_orbit_eV_per_atom": -3.097, "band_gap_with_spin_orbit_eV": 1.8, "least_direct_gap_with_spin_orbit_eV": 1.8, "dimensions_of_bonding": 3, "is_polar": true, "nearest_neighbours_Å": {"Bi–O": 2.15, "Y–O": 2.23}, "neighbours": {"Y1 and Y2": "7 O at 2.23 to 2.72 Å", "Bi": "5 O (4 at 2.15 to 2.38 and 1 at 2.69 Å)", "O1": "3 Y (1 at 2.23 and 2 at 2.27 Å) and 1 Bi at 2.38 Å", "O2": "2 Bi at 2.27 and 2.69 Å and 4 Y (2 at 2.41 and 2 at 2.72 Å)", "O3": "4 Y at 2.27 to 2.38 Å", "O4": "1 Bi at 2.15 Å and 3 Y (1 at 2.26, 1 at 2.45 and 1 at 2.49 Å)"}, "shortest_distances_of_other_pairs_Å": {"Y–Bi": 3.39, "Y–Y": 3.47}, "lowest_mixture_of_other_formulas": [{"formula": "Y2O3", "space_group": "Ia-3", "share_of_atoms": 0.6, "formation_energy_eV_per_atom": -3.871, "structure_is_from": "the Materials Project"}, {"formula": "Y3Bi5O12", "space_group": "I-43m", "share_of_atoms": 0.4, "formation_energy_eV_per_atom": -2.28, "structure_is_by_analogy": true}], "energy_above_that_mixture_meV_per_atom": 96}, "structure": {"cell": {"a": 8.876, "b": 11.233, "c": 5.795}, "sites": [["Y", "4a", 0, 0.0999, 0], ["Y", "8b", 0.1956, 0.3942, 0.0501], ["Bi", "4a", 0, 0.3213, 0.5672], ["O", "4a", 0, 0.2788, 0.165], ["O", "4a", 0, 0.4783, 0.8132], ["O", "8b", 0.1629, 0.0196, 0.2705], ["O", "8b", 0.1678, 0.2321, 0.7713]], "relaxed_in": "r²SCAN", "before_relaxation": {"source": "a calculated one from the Alexandria database", "space_group": "Cmc2_1", "cell": {"a": 8.978, "b": 11.355, "c": 5.827}, "sites": [["Y", "4a", 0, 0.0999, 0], ["Y", "8b", 0.1972, 0.3928, 0.0496], ["Bi", "4a", 0, 0.3246, 0.5661], ["O", "4a", 0, 0.2781, 0.1739], ["O", "4a", 0, 0.48, 0.8284], ["O", "8b", 0.1626, 0.0192, 0.2695], ["O", "8b", 0.1684, 0.2325, 0.7742]]}}, "notes_on_the_results": {"notes": ["Through its 7 O, Y1 shares edges with 8 Y and 1 Bi, and corners with 2 Y and 1 Bi. Through its 7 O, Y2 shares a face with 1 Y, edges with 5 Y and 3 Bi, and corners with 5 Y and 1 Bi. Through its 5 O, Bi shares edges with 7 Y, and corners with 3 Y and 2 Bi (Bi–O–Bi 174°).", "No moments survive from a start with parallel spins.", "The band gap is direct, at Γ.", "Without spin–orbit coupling, a wide gap in r²SCAN of an oxide of Bi is typically within about 10% of the measured edge of absorption."]}, "run_times": {"relaxation_and_ground_state": ["The learned potential PET-MAD, first guess at the structure, which DFT may not use (20 atoms): 12 s on 4 vCPUs (AMD EPYC).", "r²SCAN single point, 3 runs (20 atoms): from 15 s (24 k-points) to 35 s (160 k-points) on 4 vCPUs (AMD EPYC), summing to 81 s.", "r²SCAN relaxation (20 atoms, 36 k-points, 6 steps): 16 s on 16 vCPUs (AMD EPYC).", "r²SCAN single point with band energies (20 atoms, 36 k-points, bands at 56 k-points): 13 s on 16 vCPUs (AMD EPYC).", "r²SCAN single point with band energies (20 atoms, 36 k-points, bands at 4 k-points): 20 s on 4 vCPUs (AMD EPYC).", "r²SCAN+SOC single point with band energies, 2 runs (20 atoms, 24 k-points): 20 s (bands at 10 k-points) and 27 s (with a search for the band edges over many further k-points) on 16 vCPUs (AMD EPYC).", "Together these used 28 vCPU-minutes."]}}